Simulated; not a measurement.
{"formula": "Cs3AmF7", "space_group": "Cm", "property": "relaxed structure and formation energy", "method": {"name": "r²SCAN", "program": "dft", "known_error": "On compounds of Pa to Cm in our tests, with or without rVV10, it missed over 50 measured formation enthalpies by 0.07 to 0.08 eV per atom and 147 volumes by 2.2% on average."}, "notes": ["DFT took every step of the relaxation. No distortion of lower symmetry was looked for, except any that an order of spins or orbitals brings, so the crystal may be unstable against one.", "The values with spin–orbit coupling rest on a further run, with no atom moved and the spins started along c. All the others leave it out. With Pa to Cm we haven't tested the coupling's effect on the formation energy against measurement, and it can differ much between functionals and between programs.", "The hull is built from a list of measured and predicted phases of these elements, in the same method. Most of those were relaxed by a learned potential and then loosely by DFT, which in a few left the potential's cell as it was.", "In our tests the cohesive energies of Th to Cm missed by up to 1 eV per atom.", "The density takes Am's mass number as 243.", "A label such as Cs1 counts that element's sites, in the structure's order.", "The formation energy is relative to bcc Cs, distorted double hcp Am (antiferromagnetic in r²SCAN, unlike the real metal) and F₂ molecules.", "Nearly all the compounds of Am from which the hull is built are copies of like elements' compounds, so a missing competing phase is likelier than usual.", "A partly filled 5f shell has several states in r²SCAN, and a calculation can end in one that is up to 0.1 eV per atom above the lowest, with another gap and another ranking of the magnetic orders. In our tests against measurement, r²SCAN bound trivalent americium too weakly, by about 0.8 eV for each Am atom, and tetravalent by 0.4. So it can make americium divalent where it really isn't.", "The moments on americium are the spins alone, without the orbital moment, which opposes the spin and is usually as large or larger. The real moments on americium, and their order, may be quite different, or they may vanish.", "Americium has no stable isotope, so this crystal is radioactive.", "With spin–orbit coupling a gap in r²SCAN is usually too narrow, so it needn't be nearer the real one than the gap without.", "r²SCAN can choose the wrong magnetic order, or give one to a crystal that really has none."], "caution": "Some of these results are doubtful; see the notes after them.", "structure": {"cell": {"a": 9.84, "b": 9.039, "c": 7.503, "beta": 129.45}, "sites": [["Cs", "2a", 0, 0, 0], ["Cs", "4b", 0.0147, 0.2656, 0.5677], ["Am", "2a", 0.5518, 0, 0.1145], ["F", "2a", 0.3779, 0, 0.1974], ["F", "2a", 0.705, 0, 1.0011], ["F", "2a", 0.8232, 0, 0.4801], ["F", "4b", 0.1196, 0.2737, 0.2722], ["F", "4b", 0.3845, 0.1597, 0.831]], "relaxed_in": "r²SCAN", "before_relaxation": {"source": "a guess, made by putting other elements into another crystal's structure, with its cell estimated from like compounds, by learned potentials and a fit to DFT's volumes", "space_group": "Cm", "cell": {"a": 9.765, "b": 9.026, "c": 7.425, "beta": 128.99}, "sites": [["Cs", "2a", 0, 0, 0], ["Cs", "4b", 0.013, 0.2663, 0.5696], ["Am", "2a", 0.5499, 0, 0.1137], ["F", "2a", 0.3809, 0, 0.21], ["F", "2a", 0.6957, 0, 0.9839], ["F", "2a", 0.8183, 0, 0.4693], ["F", "4b", 0.1154, 0.2736, 0.2654], ["F", "4b", 0.3756, 0.1534, 0.8261]]}}, "values": {"formation_energy_eV_per_atom": -3.283, "energy_above_hull_meV_per_atom": 9, "cohesive_energy_eV_per_atom": 4.24, "band_gap_eV": 1.28, "gap_is_direct": false, "least_direct_gap_eV": 1.3, "density_g_per_cm3": 4.99, "volume_Å3_per_atom": 23.42, "magnetic_order": "ferromagnetic", "kind_of_order_is_decided_in_this_method": false, "net_moment_μB_per_formula_unit": 5.0, "formation_energy_with_spin_orbit_eV_per_atom": -3.323, "band_gap_with_spin_orbit_eV": 1.07, "dimensions_of_bonding": 3, "is_polar": true, "nearest_neighbours_Å": {"Am–F": 2.15, "Cs–F": 2.86}, "neighbours": {"Cs1 and Cs2": "7 F at 2.86 to 3.29 Å", "Am": "7 F at 2.15 to 2.31 Å", "F1, F3, F4 and F5": "1 Am at 2.16 to 2.31 Å and 3 Cs at 2.86 to 3.25 Å", "F2": "1 Am at 2.15 Å and 3 Cs (1 at 2.91 and 2 at 3.29 Å)"}, "lowest_mixture_of_other_formulas": [{"formula": "Cs2AmF6", "space_group": "P-3m1", "share_of_atoms": 0.818, "formation_energy_eV_per_atom": -3.379, "structure_is_by_analogy": true}, {"formula": "CsF", "space_group": "Fm-3m", "share_of_atoms": 0.182, "formation_energy_eV_per_atom": -2.856, "structure_is_from": "the Materials Project"}], "energy_above_that_mixture_meV_per_atom": 1}, "notes_on_the_results": {"notes": ["The lowest orders that were compared lie within 1 meV per magnetic atom of each other, so in this method the crystal would order only below about 10 K, if at all, unless other pairs of spins couple more strongly.", "The crystal lies 9 meV per atom above another structure of this formula, one built by analogy with a form of Na₃CeF₇, in space group Cm too but with its atoms arranged differently. That structure has a formation energy of −3.292 eV per atom and 24.2 Å³ per atom, and is listed with 11 atoms in its primitive cell. On its own mesh of k-points, that structure's gap is 1.1 eV in r²SCAN (a full calculation may find another magnetic order, and a gap that differs by about 1 eV).", "The relaxed crystal is itself among the listed phases, one built by analogy with a form of Cs₃PuF₇.", "The magnetic order is undecided, since the lowest states are too close to rank with confidence.", "The band gap is indirect, from the zone-boundary point k = (1, 0, −0.5) to the zone-boundary point k = (0, 0, 0.5). Both edges of the gap belong to the majority spin. The least direct gap within one spin lies at the zone-boundary point k = (0, 0, 0.5). r²SCAN puts the filled 5f levels of americium too high and the empty ones too low, so the real gap may be much wider than r²SCAN's, as it was by 1.5 to 2 eV in our tests of three dioxides. Here k is in the reciprocal axes of the conventional cell."]}, "run_times": {"relaxation_and_ground_state": ["r²SCAN single point, 7 runs (spin-polarised): from 22 s (11 atoms, 36 k-points, light settings) to 62 s (11 atoms, 36 k-points) on 4 vCPUs, summing to 4.3 min.", "r²SCAN single point, 4 runs (spin-polarised): from 23 s (22 atoms, 24 k-points, light settings) to 60 s (22 atoms, 75 k-points) on 16 vCPUs (Intel Xeon), summing to 3.0 min.", "r²SCAN relaxation (11 atoms, 36 k-points, spin-polarised, 9 steps): 1.8 min on 16 vCPUs (Intel Xeon).", "r²SCAN single point with band energies, 2 runs (11 atoms, 150 k-points, spin-polarised): 67 s (bands at 94 k-points) and 72 s (bands at 21 k-points) on 16 vCPUs (Intel Xeon).", "r²SCAN single point with band energies (11 atoms, 3×3×3 k-mesh, bands at 17 k-points, spin-polarised): 69 s on 4 vCPUs (Intel Xeon).", "r²SCAN+SOC single point with band energies, 2 runs (11 atoms, 3×3×3 k-mesh): 78 s (bands at 17 k-points) and 3.6 min (with a search for the band edges over many further k-points) on 16 vCPUs.", "Together these used 3.5 vCPU-hours."]}}